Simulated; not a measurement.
{"material": "In(101) on TaN-ended Ta₂N(−12−11) (ε-Fe₂N structure)", "family": "metal films on conducting carbides and nitrides", "design": {"metal": "In(101)", "substrate": "Ta2N(-12-11):TaN"}, "interface": "In(101) on TaN-ended Ta₂N(−12−11) (ε-Fe₂N structure)", "metal_structure": "body-centred tetragonal", "model": "A clean film on a clean face, at 0 K. It is strained to a common cell with at least six of its atoms to a layer, and never to a smaller one or a multiple of that, even where the two lattices match, so it usually meets the face at many different sites. The work of adhesion is the work to part them, or twice the metal's surface energy if that is less. The contact angle follows from it by the Young–Dupré equation.", "method": "r²SCAN+rVV10 with PAW at 450 eV, in the DFT code. The learned potential PET-MAD searched for the face's reconstruction and the film's placing, and DFT relaxed the lowest that it found, with the ceramic's lower half held and the film's outer layers rigid. There is no dipole correction. Each material's crystal and surface energy, and an insulator's band edges, were calculated once beforehand, and aren't among this design's timed runs.", "check_against_measurements": {"summary": "The work of adhesion was compared with published wetting, mostly read at second hand (Samsonov 1980, Xiao 1996, Nicholas 1998, Frage 2002, and others). Nearly all is of liquid drops, whose works were divided by 0.78, the median ratio of the liquids' measured tensions to the calculated surface energies. Only six pairs on these crystals were scored, too few for a verdict. Changes between Ag, Cu, Co and Ni on TiN were 0.89 J/m² off, against 1.68 for predicting none. The one change of substrate was 2.7 J/m² off, against a single doubtful angle for Co on ZrN, so the least change is supported only for a change of metal. On TiN and TiC, Ag, Cu, Co and Sn came out 0.5 to 1.2 J/m² too high. Pairs that reacted in the laboratory or were disputed were left out, though some are allowed here, such as Co on TiC. The angle was not scored, and the height is unchecked. Those six are all on the rock salt structure. Two that were found later, Cu on Mo₂C and Ag on Ti₂SnC, were missed by 0.1 and 0.2 J/m². The second was calculated to wet fully, so its value is just twice silver's surface energy. The other structures are unchecked, as are films of Sb, Bi and compounds.", "properties": {"work of adhesion": {"bar": "missed, with an error in a change of 1.30 J/m² where at most 0.45 was allowed, on 4 independent changes where 8 were needed", "least_change_taken_as_resolved": "1.5 J/m²"}}}, "warnings": ["This face's ending names its highest atoms, or an ionic crystal's highest cation, which needn't make up its whole outer plane."], "caution": "Some of these results are doubtful; see the notes after them.", "work_of_adhesion_J_per_m2": 1.03, "work_to_part_J_per_m2": 2.32, "work_to_part_before_sides_relax_J_per_m2": 2.64, "work_to_part_by_PET_MAD_J_per_m2": 2.08, "contact_angle_degrees": 0, "metal_surface_energy_J_per_m2": 0.52, "ceramic_surface_energy_mean_of_both_faces_J_per_m2": 2.78, "first_layer_above_highest_ceramic_atom_angstrom": 2.29, "first_layer_to_nearest_ceramic_atom": {"In–Ta": {"least_angstrom": 2.97, "mean_angstrom": 3.11}, "In–N": {"least_angstrom": 2.68, "mean_angstrom": 3.38}}, "in_the_top_angstrom_of_a_cell_of_the_bare_face": "2 N and 6 Ta", "area_angstrom2": 102.1, "film_principal_strains": [0.0379, -0.0584], "angle_as_laid_between_film_shortest_in_plane_bond_and_face_shortest_repeat_degrees": 24.0, "k_mesh": [3, 2, 1], "crystals": ["Ta₂N is indexed in P-31m, with a = 5.279 Å, c = 4.921 Å, as DFT relaxed it. It started from the Materials Project's entry mp-1079438, which PET-MAD relaxed first."], "structure_relaxed_by_PET_MAD": {"cell_angstrom": [[5.792, 7.075, 0.0], [-8.641, 7.075, 0.0], [0.0, 0.0, 29.849]], "elements": ["Ta", "Ta", "Ta", "Ta", "Ta", "Ta", "N", "N", "N", "N", "Ta", "Ta", "Ta", "Ta", "Ta", "Ta", "N", "N", "Ta", "Ta", "Ta", "Ta", "Ta", "Ta", "N", "N", "N", "N", "Ta", "Ta", "Ta", "Ta", "Ta", "Ta", "N", "N", "Ta", "Ta", "Ta", "Ta", "Ta", "Ta", "N", "N", "N", "N", "Ta", "Ta", "Ta", "Ta", "Ta", "Ta", "N", "N", "Ta", "Ta", "Ta", "Ta", "Ta", "Ta", "N", "N", "N", "N", "Ta", "Ta", "Ta", "Ta", "Ta", "Ta", "N", "N", "In", "In", "In", "In", "In", "In", "In", "In", "In", "In", "In", "In", "In", "In", "In", "In", "In", "In", "In", "In", "In", "In", "In", "In", "In", "In", "In", "In", "In", "In", "In", "In", "In", "In", "In", "In", "In", "In", "In", "In", "In", "In", "In", "In"], "positions_angstrom": [[-6.7, 5.481, 13.595], [0.522, 5.475, 13.606], [-1.407, 3.189, 13.64], [-2.829, 10.277, 13.634], [2.391, 7.809, 13.646], [-4.833, 7.817, 13.634], [-1.584, 5.285, 13.454], [-3.021, 12.368, 13.502], [0.303, 7.589, 13.462], [-6.914, 7.598, 13.449], [0.048, 9.736, 13.31], [1.474, 2.656, 13.277], [-3.724, 5.1, 13.295], [3.49, 5.121, 13.273], [-0.363, 0.307, 13.195], [-1.799, 7.391, 13.242], [-1.9, 1.555, 12.347], [-3.321, 8.631, 12.348], [-3.392, 2.774, 11.365], [-4.813, 9.849, 11.355], [-1.471, 5.13, 11.279], [-2.896, 12.206, 11.287], [0.474, 7.506, 11.288], [-6.733, 7.507, 11.27], [0.265, 9.645, 11.176], [1.691, 2.572, 11.151], [-3.609, 4.911, 11.164], [3.606, 4.913, 11.156], [-3.79, 7.064, 10.96], [3.416, 7.069, 10.954], [-1.878, 9.394, 10.96], [-0.457, 2.326, 10.955], [-5.74, 4.699, 10.977], [1.474, 4.702, 10.97], [-7.211, 5.902, 9.958], [0.005, 5.909, 9.959], [-0.046, 0.038, 8.975], [-1.471, 7.113, 8.975], [0.46, 9.472, 8.974], [1.884, 2.397, 8.974], [-3.403, 4.754, 8.974], [3.814, 4.754, 8.974], [-3.608, 6.893, 8.788], [3.608, 6.893, 8.788], [-1.678, 9.251, 8.788], [-0.253, 2.177, 8.788], [-1.838, 11.378, 8.619], [-0.414, 4.303, 8.619], [-5.725, 6.631, 8.619], [1.492, 6.631, 8.619], [-2.381, 1.95, 8.574], [-3.805, 9.024, 8.574], [1.892, 10.266, 7.622], [-5.324, 10.266, 7.622], [-5.412, 4.431, 6.736], [1.805, 4.431, 6.736], [-3.42, 6.739, 6.606], [3.796, 6.739, 6.606], [-1.487, 9.098, 6.606], [-0.062, 2.023, 6.606], [-1.685, 11.241, 6.297], [-0.261, 4.166, 6.297], [-5.561, 6.509, 6.298], [1.656, 6.509, 6.298], [1.37, 8.58, 6.499], [-5.846, 8.58, 6.499], [-2.348, 4.039, 6.504], [-3.772, 11.113, 6.504], [-7.742, 6.339, 6.347], [-0.525, 6.339, 6.347], [5.266, 7.505, 5.5], [-1.951, 7.505, 5.5], [-1.249, 10.872, 16.122], [-2.947, 8.324, 15.983], [0.953, 12.955, 16.014], [-4.267, 15.177, 15.923], [-5.158, 10.234, 15.538], [-7.139, 7.695, 16.119], [-6.542, 17.198, 15.598], [-6.241, 12.99, 16.051], [-8.204, 10.605, 16.008], [0.124, 7.919, 16.188], [-10.423, 12.525, 16.145], [-0.294, 9.21, 18.975], [-1.606, 5.746, 19.103], [2.819, 9.804, 18.608], [-2.257, 11.805, 18.858], [-3.382, 8.411, 18.943], [0.989, 12.316, 18.926], [-4.026, 14.344, 18.854], [-5.231, 10.997, 18.53], [-0.746, 14.908, 19.049], [-7.152, 13.586, 18.942], [-8.339, 10.364, 18.969], [1.181, 10.21, 21.65], [-0.14, 6.994, 21.65], [4.331, 10.853, 21.65], [-0.65, 12.782, 21.65], [-1.97, 9.566, 21.65], [-3.291, 6.351, 21.65], [-2.48, 15.355, 21.65], [-3.8, 12.139, 21.65], [-5.121, 8.923, 21.65], [-5.63, 14.712, 21.65], [-6.951, 11.496, 21.65], [-0.624, 10.728, 24.349], [-1.945, 7.512, 24.349], [2.526, 11.371, 24.349], [-2.455, 13.3, 24.349], [-3.775, 10.085, 24.349], [0.696, 13.944, 24.349], [-4.285, 15.873, 24.349], [-5.605, 12.657, 24.349], [-6.926, 9.442, 24.349], [1.206, 8.155, 24.349], [-8.756, 12.014, 24.349]]}, "structure_relaxed_by_DFT": {"cell_angstrom": [[5.792, 7.075, 0.0], [-8.641, 7.075, 0.0], [0.0, 0.0, 29.849]], "elements": ["Ta", "Ta", "Ta", "Ta", "Ta", "Ta", "N", "N", "N", "N", "Ta", "Ta", "Ta", "Ta", "Ta", "Ta", "N", "N", "Ta", "Ta", "Ta", "Ta", "Ta", "Ta", "N", "N", "N", "N", "Ta", "Ta", "Ta", "Ta", "Ta", "Ta", "N", "N", "Ta", "Ta", "Ta", "Ta", "Ta", "Ta", "N", "N", "N", "N", "Ta", "Ta", "Ta", "Ta", "Ta", "Ta", "N", "N", "Ta", "Ta", "Ta", "Ta", "Ta", "Ta", "N", "N", "N", "N", "Ta", "Ta", "Ta", "Ta", "Ta", "Ta", "N", "N", "In", "In", "In", "In", "In", "In", "In", "In", "In", "In", "In", "In", "In", "In", "In", "In", "In", "In", "In", "In", "In", "In", "In", "In", "In", "In", "In", "In", "In", "In", "In", "In", "In", "In", "In", "In", "In", "In", "In", "In", "In", "In", "In", "In"], "positions_angstrom": [[-6.736, 5.485, 13.534], [0.498, 5.482, 13.535], [-1.401, 3.177, 13.608], [-2.857, 10.264, 13.627], [2.384, 7.813, 13.637], [-4.825, 7.813, 13.622], [-1.617, 5.277, 13.424], [-3.056, 12.358, 13.473], [0.289, 7.602, 13.445], [-6.92, 7.614, 13.437], [0.043, 9.733, 13.272], [1.464, 2.642, 13.223], [-3.736, 5.108, 13.241], [3.483, 5.13, 13.237], [-0.37, 0.299, 13.185], [-1.799, 7.387, 13.194], [-1.907, 1.548, 12.355], [-3.33, 8.63, 12.351], [-3.384, 2.761, 11.325], [-4.802, 9.843, 11.319], [-1.469, 5.13, 11.261], [-2.893, 12.209, 11.269], [0.47, 7.499, 11.274], [-6.738, 7.496, 11.26], [0.272, 9.644, 11.174], [1.701, 2.567, 11.144], [-3.61, 4.899, 11.155], [3.608, 4.9, 11.154], [-3.814, 7.069, 10.945], [3.402, 7.07, 10.944], [-1.89, 9.417, 10.949], [-0.468, 2.343, 10.942], [-5.73, 4.688, 10.932], [1.486, 4.691, 10.926], [-7.204, 5.894, 9.956], [0.013, 5.9, 9.955], [-0.046, 0.038, 8.975], [-1.471, 7.113, 8.975], [0.46, 9.472, 8.974], [1.884, 2.397, 8.974], [-3.403, 4.754, 8.974], [3.814, 4.754, 8.974], [-3.608, 6.893, 8.788], [3.608, 6.893, 8.788], [-1.678, 9.251, 8.788], [-0.253, 2.177, 8.788], [-1.838, 11.378, 8.619], [-0.414, 4.303, 8.619], [-5.725, 6.631, 8.619], [1.492, 6.631, 8.619], [-2.381, 1.95, 8.574], [-3.805, 9.024, 8.574], [1.892, 10.266, 7.622], [-5.324, 10.266, 7.622], [-5.412, 4.431, 6.736], [1.805, 4.431, 6.736], [-3.42, 6.739, 6.606], [3.796, 6.739, 6.606], [-1.487, 9.098, 6.606], [-0.062, 2.023, 6.606], [-1.685, 11.241, 6.297], [-0.261, 4.166, 6.297], [-5.561, 6.509, 6.298], [1.656, 6.509, 6.298], [1.37, 8.58, 6.499], [-5.846, 8.58, 6.499], [-2.348, 4.039, 6.504], [-3.772, 11.113, 6.504], [-7.742, 6.339, 6.347], [-0.525, 6.339, 6.347], [5.266, 7.505, 5.5], [-1.951, 7.505, 5.5], [-1.366, 10.961, 16.108], [-2.926, 8.31, 15.907], [0.922, 12.944, 15.938], [-4.306, 15.164, 15.857], [-5.205, 10.231, 15.464], [-7.231, 7.599, 16.103], [-6.56, 17.248, 15.494], [-6.329, 12.968, 15.991], [-8.207, 10.601, 15.942], [0.166, 8.021, 16.259], [-10.394, 12.555, 16.11], [-0.327, 9.281, 18.937], [-1.624, 5.774, 19.034], [2.797, 9.79, 18.494], [-2.321, 11.786, 18.843], [-3.412, 8.407, 18.818], [0.978, 12.302, 18.817], [-4.062, 14.304, 18.742], [-5.326, 10.958, 18.456], [-0.768, 14.859, 18.99], [-7.168, 13.579, 18.893], [-8.41, 10.318, 18.888], [1.218, 10.226, 21.566], [-0.103, 7.01, 21.566], [4.368, 10.869, 21.566], [-0.612, 12.799, 21.566], [-1.933, 9.583, 21.566], [-3.254, 6.367, 21.566], [-2.442, 15.372, 21.566], [-3.763, 12.156, 21.566], [-5.084, 8.94, 21.566], [-5.593, 14.728, 21.566], [-6.914, 11.513, 21.566], [-0.587, 10.744, 24.266], [-1.908, 7.529, 24.266], [2.563, 11.388, 24.266], [-2.418, 13.317, 24.266], [-3.738, 10.101, 24.266], [0.733, 13.96, 24.266], [-4.248, 15.89, 24.266], [-5.568, 12.674, 24.266], [-6.889, 9.458, 24.266], [1.243, 8.172, 24.266], [-8.719, 12.031, 24.266]]}, "work_of_adhesion_is_capped": "The calculated work to part is larger than the metal's own work of cohesion, so the work of adhesion is the latter. The work to part is the interface's, and a margin of under about 0.1 J/m² doesn't settle which would break first.", "notes_on_the_results": {"warnings": ["The first layer's atoms have moved sideways against one another by 0.8 Å in rms, so that layer has turned or rearranged under the rest of the film, and the results are for that structure. In PET-MAD this placing takes 2.08 J/m² to part, against a median of 2.07 for all 16.", "Relaxed from where they part, the two sides would give 2.38 J/m². The work to part is less, since a side lies lower when it's relaxed as it was first made."]}, "run_times": ["search of a film's placings with PET-MAD (116 atoms): 139 s on 16 vCPUs (AMD EPYC).", "r²SCAN+rVV10 relaxation of a slab, 5 runs (44 to 116 atoms): 26 to 263 s each on 16 vCPUs (AMD EPYC, Intel Xeon)."]}